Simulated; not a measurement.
{"formula": "Y3Rh4In4", "space_group": "Immm", "property": "optical response and colour of a metal", "method": {"name": "r²SCAN", "program": "dft", "known_error": "In our tests on 21 metals, its reflectance near 633 nm missed the measured one by 4 percentage points in the median, but by 19 to 28 in copper, TiN and AuAl₂, and in an earlier test by 38 in VN."}, "notes": ["The spectrum is that of independent particles, without local fields or spin–orbit coupling. The free electrons' damping isn't calculated, but taken as 0.1 eV. The transitions between bands are smeared by 0.1 eV, and their lifetimes, which would smooth peaks and dips, are left out.", "A reflectance is a flat surface's at normal incidence, and the colour is that of its mirror reflection in daylight. They and ε are means over polarisations. The film is free-standing and has that mean ε, and the sunlight is AM1.5G. The sphere is far smaller than the wavelength, and a value for a range is a mean over photon energy.", "The lowest plasmon is taken as the first energy at which ε₁ rises through zero with an ε₂ under 2, or under 5 if that zero is sharp. The strongest peak of energy loss can lie far higher. Over 8 eV ε₁ often grazes zero, so the plasmon can be many eV wide, and another zero could have counted. Its energy hasn't been tested against measurement."], "structure": {"cell": {"a": 4.078, "b": 7.898, "c": 14.382}, "sites": [["Y", "2a", 0, 0, 0], ["Y", "4j", 0.5, 0, 0.3817], ["Rh", "4h", 0, 0.1741, 0.5], ["Rh", "4i", 0, 0, 0.2318], ["In", "8l", 0, 0.3063, 0.3313]], "relaxed_in": "r²SCAN", "starting_structure": "a calculated one from the Alexandria database"}, "values": {"unscreened_plasma_energy_of_free_electrons_eV": 3.27, "least_unscreened_plasma_energy_over_polarisations_eV": 2.68, "polarisation_of_plasmon_and_onset": "along a", "lowest_plasmon_eV": 12.46, "interband_onset_eV": null, "reflectance_percent": {"450 nm": 56, "550 nm": 61, "633 nm": 59, "650 nm": 58}, "permittivity_at_633_nm": {"ε1": -4.5, "ε2": 21}, "interband_ε2": {"0.5 eV": 96, "0.75 eV": 64, "1 eV": 45, "1.25 eV": 31, "1.5 eV": 24, "2 eV": 21, "3 eV": 10, "5 eV": 5.4}, "plasmonic_quality_−ε1/ε2_at_633_nm": 0.21, "colour_CIELAB": {"L*": 82, "a*": -3, "b*": 4, "C*": 5}, "sunlight_absorbed_by_an_opaque_piece_percent": 37, "daylight_through_a_10_nm_film_percent": 23, "width_of_hyperbolic_range_eV": 0.0, "absorption_of_a_small_sphere_in_water_um2_per_um3": {"400 to 700 nm": 18, "700 to 1350 nm": 5.1}, "mean_interband_ε2_from_800_to_2500_nm": 48}, "ground_state": {"method": "r²SCAN", "program": "dft", "energy_above_hull_meV_per_atom": 98, "magnetic_order": "none"}, "notes_on_the_results": {"notes": ["The free electrons' plasma energy is 3.27 eV (4.0 along a, 2.7 along b and 2.9 along c). The plasmon is given for light polarised along a, where the crystal conducts best. That polarisation's ε₁ first rises through zero at 5.24 eV, but with an ε₂ of 5.5 that is too damped to count as a plasmon. The lowest zero that is sharp, or has little loss, is the plasmon at 12.46 eV.", "For light polarised along a, the ε₂ of the transitions between bands is already over 1 at 0.3 eV, the lowest energy that is looked at, so no onset is given. A clear window, in which it stays under 1 just above the plasmon, is looked for only where the plasmon lies under 5 eV.", "At 633 nm, by axis, ε is −8.0 + 22i along a, 0.00 + 18i along b and −5.4 + 23i along c. Depending on the polarisation, it reflects 63% along a, 52% along b and 61% along c, a contrast of 11 points.", "The absorption of a small sphere of it in water has no strong, clear peak between 0.5 and 5 eV, but rises to 79 μm² per μm³ by 5 eV. The sphere's plasmon needs ε₁ near −3.5 and a small ε₂.", "From 5.48 eV to 5.92 eV, ε₁ is negative for one polarisation and positive for another, and that is the widest of several such stretches. But to count as hyperbolic it has to be larger in size than ε₂ in both, and no such range is 0.05 eV wide. Within that stretch it comes nearest at 5.60 eV, where ε is −0.22 + 5.9i along a, 0.36 + 5.1i along b and −0.71 + 5.8i along c."]}, "run_times": {"this_property": ["r²SCAN single point with independent-particle optics (11 atoms, 288 k-points, 144-point k-mesh for the optics, 181 bands, k·p interpolation between the k-points): 4.8 min on 4 vCPUs (Intel Xeon)."]}}